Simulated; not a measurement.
{"formula": "C8H4O4Zn", "space_group": "P2_1/c", "property": "one free layer's structure and bands, and the energy to peel it off the crystal", "method": {"name": "r²SCAN+rVV10, with HSE06 for the gap that is marked so", "program": "dft", "known_error": "In our tests its exfoliation energies lay within the wide scatter of measurements for three crystals and 35% under the one measurement for a fourth, the gaps of 11 monolayers were on average a fifth narrower than tunnelling spectra give on a substrate (which itself narrows them), and the ionisation energies of three dichalcogenides were within 0.15 eV of the usual values on a substrate, so that with the narrow gaps their affinities came out 0.4 to 0.6 eV too large, while wide-gap BN's ionisation energy was 1.5 eV too small. Those tests were all without HSE06."}, "notes": ["Energies are for each Å² that the layer has in the crystal.", "X lies along the layer's a, and Y along its b.", "The layer's values leave out spin–orbit coupling.", "The shortest contact between the crystal's layers is H–H.", "The layer was relaxed with about 14 Å of vacuum between its images, keeping its symmetry, and wasn't tested for distortions or unstable vibrations. Its cell is converged to about 0.3% by its stress, with any steps made between relaxations in fixed cells.", "The space group and the ground state are the bulk crystal's, as are the sizes of the errors in the later notes, though their warnings about the method hold for the layer too.", "The remaining notes are on the crystal's structure and ground state.", "The gap in r²SCAN+rVV10 is typically 20 to 30% too narrow, by our tests."], "caution": "Some of these results are doubtful; see the notes after them.", "structure": {"free_layer": {"layer_group_in_its_standard_setting": "p2_1/b11", "cell": {"a": 5.009, "b": 13.857, "gamma": 90.0}, "columns": ["element", "x", "y", "height_Å"], "atoms": [["Zn", 0.0348, 0.3618, -0.54], ["Zn", 0.4652, 0.8618, -0.54], ["Zn", 0.5348, 0.1382, 0.54], ["Zn", 0.9652, 0.6382, 0.54], ["H", 0.6235, 0.0404, -5.03], ["H", 0.8765, 0.5404, -5.03], ["H", 0.1485, 0.3918, -4.762], ["H", 0.3515, 0.8918, -4.762], ["H", 0.5397, 0.1817, -3.583], ["H", 0.9603, 0.6817, -3.583], ["H", 0.5123, 0.3881, -3.068], ["H", 0.9877, 0.8881, -3.068], ["H", 0.0123, 0.1119, 3.068], ["H", 0.4877, 0.6119, 3.068], ["H", 0.0397, 0.3183, 3.583], ["H", 0.4603, 0.8183, 3.583], ["H", 0.6485, 0.1082, 4.762], ["H", 0.8515, 0.6082, 4.762], ["H", 0.1235, 0.4596, 5.03], ["H", 0.3765, 0.9596, 5.03], ["C", 0.0359, 0.5378, -4.298], ["C", 0.4641, 0.0378, -4.298], ["C", 0.1886, 0.4547, -4.152], ["C", 0.3114, 0.9547, -4.152], ["C", 0.0828, 0.6175, -3.488], ["C", 0.4172, 0.1175, -3.488], ["C", 0.1104, 0.9518, -3.2], ["C", 0.3896, 0.4518, -3.2], ["C", 0.2162, 0.1146, -2.526], ["C", 0.2838, 0.6146, -2.526], ["C", 0.0609, 0.0313, -2.379], ["C", 0.4391, 0.5313, -2.379], ["C", 0.1776, 0.2033, -1.698], ["C", 0.3224, 0.7033, -1.698], ["C", 0.6568, 0.5252, -1.365], ["C", 0.8432, 0.0252, -1.365], ["C", 0.1568, 0.9748, 1.365], ["C", 0.3432, 0.4748, 1.365], ["C", 0.6776, 0.2967, 1.698], ["C", 0.8224, 0.7967, 1.698], ["C", 0.5609, 0.4687, 2.379], ["C", 0.9391, 0.9687, 2.379], ["C", 0.7162, 0.3854, 2.526], ["C", 0.7838, 0.8853, 2.526], ["C", 0.6104, 0.5482, 3.2], ["C", 0.8896, 0.0482, 3.2], ["C", 0.5828, 0.8825, 3.488], ["C", 0.9172, 0.3825, 3.488], ["C", 0.6886, 0.0453, 4.152], ["C", 0.8114, 0.5453, 4.152], ["C", 0.5359, 0.9622, 4.298], ["C", 0.9641, 0.4622, 4.298], ["O", 0.0219, 0.2684, -2.096], ["O", 0.4781, 0.7684, -2.096], ["O", 0.685, 0.9556, -1.455], ["O", 0.815, 0.4556, -1.455], ["O", 0.1818, 0.7167, -0.665], ["O", 0.3182, 0.2167, -0.665], ["O", 0.6652, 0.5917, -0.497], ["O", 0.8348, 0.0917, -0.497], ["O", 0.1652, 0.9083, 0.497], ["O", 0.3348, 0.4083, 0.497], ["O", 0.6818, 0.7833, 0.665], ["O", 0.8182, 0.2833, 0.665], ["O", 0.185, 0.5444, 1.455], ["O", 0.315, 0.0444, 1.455], ["O", 0.5219, 0.2316, 2.096], ["O", 0.9781, 0.7316, 2.096]], "relaxed_in": "r²SCAN+rVV10"}, "bulk_crystal": {"cell": {"a": 10.424, "b": 5.226, "c": 13.72, "beta": 109.76}, "sites": [["Zn", "4e", 0.0561, 0.0395, 0.3767], ["H", "4e", 0.307, 0.5536, 0.4637], ["H", "4e", 0.3636, -0.0206, 0.7622], ["H", "4e", 0.4868, 0.217, 0.508], ["H", "4e", 0.5151, 0.5667, 0.1585], ["C", "4e", 0.1346, 0.6684, 0.5605], ["C", "4e", 0.1694, 0.1781, 0.2425], ["C", "4e", 0.2375, 0.0408, 0.0887], ["C", "4e", 0.2527, 0.203, 0.1732], ["C", "4e", 0.3218, 0.0728, 0.0293], ["C", "4e", 0.3522, 0.1065, 0.6972], ["C", "4e", 0.4213, 0.2393, 0.5541], ["C", "4e", 0.4367, 0.0793, 0.6383], ["O", "4e", 0.045, 0.6661, 0.6041], ["O", "4e", 0.066, 0.1821, 0.7291], ["O", "4e", 0.1456, 0.6659, 0.9978], ["O", "4e", 0.2098, 0.4695, 0.8196]], "relaxed_in": "r²SCAN+rVV10", "starting_structure": "a measured one from the Crystallography Open Database"}}, "values": {"exfoliation_energy_meV_per_Å2": 13.6, "exfoliation_energy_meV_per_atom": 14, "layer_band_gap_eV": 3.92, "layer_gap_is_direct": null, "layer_least_direct_gap_eV": 3.93, "layer_least_direct_gap_at": "a point 0.7 of the way from Γ to Y", "layer_band_gap_hse06_eV": 4.87, "layer_ionisation_energy_eV": 6.11, "layer_electron_affinity_eV": 2.19, "layer_magnetic_order": "none", "layer_thickness_between_outermost_nuclei_Å": 10.06, "layer_strain_when_freed_percent": {"least": -4.1, "greatest": 1.0}, "layer_spacing_in_the_crystal_Å": 9.81, "shortest_contact_between_layers_Å": 2.3}, "ground_state": {"method": "r²SCAN+rVV10", "program": "dft", "energy_above_hull_meV_per_atom": 192, "magnetic_order": "none"}, "notes_on_the_results": {"notes": ["The layer's gap comes out indirect, with its valence top at Y and its conduction bottom at Γ, but by under 0.1 eV, too little for the method to settle.", "In HSE06, by the DFT code, at the same positions and without spin–orbit coupling, the layer's gap is 4.87 eV, direct or nearly so. The crystal's gap in HSE06 is 4.76 eV."]}, "run_times": {"this_property": ["r²SCAN+rVV10 single point, 14 runs (68 atoms): from 10 s to 18 s (both of those: 30 k-points) on 16 vCPUs (AMD EPYC), summing to 3.0 min.", "r²SCAN+rVV10 relaxation in a fixed cell, 9 runs (68 atoms): from 26 s (30 k-points, 8 steps) to 92 s (10 k-points, cell with vacuum, 20 steps) on 16 vCPUs (AMD EPYC), summing to 7.2 min.", "r²SCAN+rVV10 single point with band energies, 2 runs (68 atoms, 10 k-points, cell with vacuum): 46 s (bands at 44 k-points) and 46 s (bands at 31 k-points) on 16 vCPUs (AMD EPYC).", "HSE06 single point with band energies, 2 runs (68 atoms): 19 s (12 k-points, bands at 2 k-points) and 63 s (4 k-points, bands at 3 k-points, cell with vacuum) on 32 vCPUs (AMD EPYC).", "Together these used 3.9 vCPU-hours."]}}